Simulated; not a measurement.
{"formula": "ScMgPtAg", "space_group": "F-43m", "property": "relaxed structure and formation energy", "method": {"name": "r²SCAN", "program": "our DFT code", "known_error": "On alloys and other crystals with few anions or none in our tests, it missed measured formation enthalpies by 0.05 eV per atom and volumes by 1.5% on average. Its competing phases and elements may have used any of our builds. Put on one zero, their energies agreed within 0.13 meV per atom in nine of ten, but about one magnetic run in fifty ended in another state."}, "notes": ["A learned potential took the relaxation's first steps, and DFT finished it. No distortion of lower symmetry was looked for, except any that an order of spins or orbitals brings, so the crystal may be unstable against one.", "The values with spin–orbit coupling rest on a further run, with no atom moved. All the others leave it out. In our tests on six compounds, our DFT code and VASP differed by 0.01 eV per atom on average in the coupling's effect on the formation energy.", "The hull is built from a list of measured and predicted phases of these elements, in the same method. Most of those were relaxed by a learned potential and then loosely by DFT, which in a few left the potential's cell as it was.", "In our tests the cohesive energies of 22 transition metals missed by 0.4 eV per atom on average, and a compound carries its elements' errors in proportion.", "The states at the Fermi level are averaged over about 0.1 eV.", "The formation energy is relative to hcp Sc (ferromagnetic in r²SCAN, unlike the real metal; the moments lower that metal by about 40 meV per Sc atom), hcp Mg, fcc Pt and fcc Ag.", "Our list of phases has no other structure of this formula, so none was compared."], "values": {"formation_energy_eV_per_atom": -0.725, "energy_above_hull_meV_per_atom": 41, "cohesive_energy_eV_per_atom": 4.3, "band_gap_eV": 0.0, "states_at_fermi_level_per_eV_per_atom": 0.54, "unenhanced_sommerfeld_coefficient_mJ_per_K2_per_mol_of_atoms": 1.26, "density_g_per_cm3": 8.79, "volume_Å3_per_atom": 17.58, "magnetic_order": "none", "formation_energy_with_spin_orbit_eV_per_atom": -0.712, "band_gap_with_spin_orbit_eV": 0.0, "states_at_fermi_level_with_spin_orbit_per_eV_per_atom": 0.53, "dimensions_of_bonding": 3, "is_polar": false, "nearest_neighbours_Å": {"Mg–Pt": 2.84, "Sc–Ag": 2.84}, "neighbours": {"Sc": "4 Ag at 2.84 Å, 4 Pt at 2.84 Å and 6 Mg at 3.28 Å", "Mg": "4 Pt at 2.84 Å, 4 Ag at 2.84 Å and 6 Sc at 3.28 Å", "Pt": "4 Mg at 2.84 Å, 4 Sc at 2.84 Å and 6 Ag at 3.28 Å", "Ag": "4 Sc at 2.84 Å, 4 Mg at 2.84 Å and 6 Pt at 3.28 Å"}, "lowest_mixture_of_other_formulas": [{"formula": "MgAg", "space_group": "Pm-3m", "share_of_atoms": 0.5, "formation_energy_eV_per_atom": -0.211, "structure_is_from": "the Materials Project"}, {"formula": "ScPt", "space_group": "Cmcm", "share_of_atoms": 0.5, "formation_energy_eV_per_atom": -1.32, "structure_is_from": "OQMD"}], "energy_above_that_mixture_meV_per_atom": 41}, "structure": {"cell": {"a": 6.553}, "sites": [["Sc", "4a", 0, 0, 0], ["Mg", "4b", 0.5, 0.5, 0.5], ["Pt", "4c", 0.25, 0.25, 0.25], ["Ag", "4d", 0.75, 0.75, 0.75]], "relaxed_in": "r²SCAN", "before_relaxation": {"source": "a calculated one from the Open Quantum Materials Database", "space_group": "F-43m", "cell": {"a": 6.587}, "sites": [["Sc", "4a", 0, 0, 0], ["Mg", "4b", 0.5, 0.5, 0.5], ["Pt", "4c", 0.25, 0.25, 0.25], ["Ag", "4d", 0.75, 0.75, 0.75]]}}, "notes_on_the_results": {"notes": ["The ScPt in the mixture lies 15 meV per atom below a measured form, which is in space group Pm-3m (COD 1523662).", "No lower state came from starting with parallel or opposed spins."]}, "run_times": {"relaxation_and_ground_state": ["The learned potential PET-MAD, first guess at the structure, which DFT may not use (4 atoms): 12 s on 4 vCPUs (AMD EPYC).", "Our DFT code, r²SCAN single point, 8 runs: from 5 s (4 atoms, 432 k-points, light settings) to 18 s (8 atoms, 216 k-points, spin-polarised, light settings) on 4 vCPUs (AMD EPYC), summing to 71 s.", "Our DFT code, r²SCAN relaxation, 2 runs (4 atoms, 4 steps): 9 s (8×8×8 k-mesh) and 15 s (14×14×14 k-mesh) on 4 vCPUs (AMD EPYC).", "Our DFT code, r²SCAN single point with band energies (4 atoms, 9×9×9 k-mesh, bands at 108 k-points): 11 s on 4 vCPUs (AMD EPYC).", "Our DFT code, r²SCAN single point with density of states (4 atoms, 2,000 k-points): 12 s on 4 vCPUs (AMD EPYC).", "Our DFT code, r²SCAN+SOC single point with density of states (4 atoms, 2,000 k-points): 14 s on 16 vCPUs (AMD EPYC).", "Together these used 12 vCPU-minutes."]}}